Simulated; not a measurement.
{"formula": "Y4CuIn", "space_group": "C2/c", "property": "plasma frequency and Fermi velocity", "method": {"name": "r²SCAN", "program": "The DFT code and BoltzTraP2 26.3.1", "known_error": "In our tests on 28 metals, its plasma frequencies missed the measured ones by 13% in the median and were mostly too high, most of all in the magnets Fe and FeSn, at 1.7 and 2.6 times the measured."}, "notes": ["BoltzTraP2 interpolated the bands from 1412 irreducible k-points. The sums over the Fermi surface are at 300 K, without spin–orbit coupling. The plasma frequency is Drude's, unscreened. All electrons are taken to have one mean free path λ, which isn't calculated. Correlations that make electrons heavier are left out.", "These are the figures of the magnetic order that is given, and can change much with that order."], "caution": "The crystal's structure or ground state is in some doubt; see the notes after the results.", "structure": {"cell": {"a": 8.758, "b": 12.705, "c": 6.291, "beta": 107.31}, "sites": [["Y", "8f", 0.1095, 0.168, 0.0483], ["Y", "8f", 0.2067, 0.4138, 0.3978], ["Cu", "4e", 0, 0.001, 0.25], ["In", "4e", 0, 0.6242, 0.25]], "relaxed_in": "r²SCAN", "starting_structure": "a calculated one from the Alexandria database"}, "values": {"plasma_frequency_eV": 2.11, "rms_fermi_velocity_1e5_m_per_s": 2.59, "resistivity_times_mean_free_path_1e-16_ohm_m2": 31.0, "lowest_plasma_frequency_eV": 1.67, "highest_plasma_frequency_eV": 2.65, "resistivity_times_mean_free_path_along_best_axis_1e-16_ohm_m2": 21.7, "resistivity_times_mean_free_path_along_worst_axis_1e-16_ohm_m2": 44.4, "spin_polarisation_of_current_percent": 8}, "ground_state": {"method": "r²SCAN", "program": "dft", "energy_above_hull_meV_per_atom": 92, "magnetic_order": "ferromagnetic", "kind_of_order_is_decided_in_this_method": false}, "notes_on_the_results": {"notes": ["The plasma frequency is 2.65 eV at 8° from the normal to the ab plane, 1.89 at 8° from a and 1.67 along b, with a root mean square of 2.11.", "The resistivity times λ is 21.7 × 10⁻¹⁶ Ω m² at 5° from the normal to the ab plane, 35.5 at 5° from a and 44.4 along b, with a harmonic mean of 31.0.", "The mean plasma frequency is 1.55 eV for the majority spin and 1.43 eV for the minority spin, which add in squares. In these sums the two spins have 0.45 and 0.25 states per eV and atom, with root-mean-square velocities of 2.38 and 2.93 × 10⁵ m/s. With one relaxation time, the current's spin polarisation is 8%, in favour of the majority spin.", "The remaining notes are on the crystal's structure and ground state.", "The magnetic order is undecided, since a rougher run with opposed spins, which are slight within the atomic spheres, ended near or below parallel spins and wasn't followed up. DFT often gives a metal weak moments that the real one lacks, so this one's may not be real."]}, "run_times": {"this_property": ["r²SCAN single point with band energies, 9 runs (12 atoms, 270 k-points, spin-polarised): from 41 s (bands at 76 k-points) to 6.1 min (bands at 471 k-points) on 16 vCPUs, summing to 24 min.", "BoltzTraP2, band interpolation and Boltzmann transport, 4 runs (12 atoms): from 4 s (19 bands, 498 irreducible k-points) to 11 s (19 bands, 1,412 irreducible k-points) on 4 vCPUs (AMD EPYC), summing to 25 s.", "Together these used 6.3 vCPU-hours."]}}